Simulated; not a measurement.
{"formula": "LaYIr", "space_group": "C2/m", "property": "optical response and colour of a metal", "method": {"name": "r²SCAN", "program": "dft", "known_error": "In our tests on 21 metals, its reflectance near 633 nm missed the measured one by 4 percentage points in the median, but by 19 to 28 in copper, TiN and AuAl₂, and in an earlier test by 38 in VN."}, "notes": ["The spectrum is that of independent particles, without local fields or spin–orbit coupling. The free electrons' damping isn't calculated, but taken as 0.1 eV. The transitions between bands are smeared by 0.1 eV, and their lifetimes, which would smooth peaks and dips, are left out.", "A reflectance is a flat surface's at normal incidence, and the colour is that of its mirror reflection in daylight. They and ε are means over polarisations. The film is free-standing and has that mean ε, and the sunlight is AM1.5G. The sphere is far smaller than the wavelength, and a value for a range is a mean over photon energy. The dip is the lowest clear local minimum from 390 to 750 nm, and its place is only rough.", "r²SCAN misplaces the f levels of La, so the transitions from or to them are unreliable.", "The lowest plasmon is taken as the first energy at which ε₁ rises through zero with an ε₂ under 2, or under 5 if that zero is sharp. The strongest peak of energy loss can lie far higher. Over 8 eV ε₁ often grazes zero, so the plasmon can be many eV wide, and another zero could have counted. Its energy hasn't been tested against measurement."], "values": {"unscreened_plasma_energy_of_free_electrons_eV": 3.88, "least_unscreened_plasma_energy_over_polarisations_eV": 3.14, "polarisation_of_plasmon_and_onset": "in the direction in which the crystal conducts best", "lowest_plasmon_eV": 12.84, "interband_onset_eV": null, "reflectance_percent": {"450 nm": 45, "550 nm": 39, "633 nm": 45, "650 nm": 46}, "permittivity_at_633_nm": {"ε1": 1.1, "ε2": 13}, "dip_in_reflectance": {"wavelength_nm": 540, "reflectance_percent": 39}, "interband_ε2": {"0.5 eV": 56, "0.75 eV": 25, "1 eV": 20, "1.25 eV": 17, "1.5 eV": 17, "2 eV": 12, "3 eV": 14, "5 eV": 8.5}, "colour_CIELAB": {"L*": 70, "a*": 6, "b*": -4, "C*": 7}, "sunlight_absorbed_by_an_opaque_piece_percent": 48, "daylight_through_a_10_nm_film_percent": 36, "width_of_hyperbolic_range_eV": 0.0, "absorption_of_a_small_sphere_in_water_um2_per_um3": {"400 to 700 nm": 16, "700 to 1350 nm": 7.4}, "mean_interband_ε2_from_800_to_2500_nm": 24}, "structure": {"cell": {"a": 6.846, "b": 6.839, "c": 6.902, "beta": 93.76}, "sites": [["La", "4i", 0.2435, 0, 0.3886], ["Y", "4g", 0, 0.2546, 0], ["Ir", "4i", 0.2177, 0, 0.7679]], "relaxed_in": "r²SCAN", "starting_structure": "a calculated one from the Alexandria database"}, "ground_state": {"method": "r²SCAN", "program": "dft", "energy_above_hull_meV_per_atom": 45, "magnetic_order": "none"}, "notes_on_the_results": {"notes": ["The free electrons' plasma energy is 3.88 eV (4.9 at 4° from c, 3.4 nearly perpendicular to the bc plane and 3.1 along b). The plasmon is given for light polarised in the direction in which the crystal conducts best. That polarisation's ε₁ first rises through zero at 2.19 eV, but with an ε₂ of 10 that is too damped to count as a plasmon. The lowest zero that is sharp, or has little loss, is the plasmon at 12.84 eV.", "Up to 8 eV, the mean ε₂ of the transitions between bands has local peaks of 15 at 2.8 eV and 13 at 4.2 eV. For light polarised in the direction in which the crystal conducts best, the ε₂ of the transitions between bands is already over 1 at 0.3 eV, the lowest energy that is looked at, so no onset is given. A clear window, in which it stays under 1 just above the plasmon, is looked for only where the plasmon lies under 5 eV.", "At 633 nm, by axis, ε is −2.6 + 13i at 4° from c, 2.7 + 13i nearly perpendicular to the bc plane and 3.2 + 13i along b. Depending on the polarisation, the reflectance runs from 42 to 51%, a contrast of 8 points by the unrounded values.", "The absorption of a small sphere of it in water has no strong, clear peak between 0.5 and 5 eV, but rises to 62 μm² per μm³ by 5 eV. The sphere's plasmon needs ε₁ near −3.5 and a small ε₂.", "From 0.99 eV to 2.19 eV, ε₁ is negative for one polarisation and positive for another, and that is the widest of several such stretches. But to count as hyperbolic it has to be larger in size than ε₂ in both, and no such range is 0.05 eV wide. Within that stretch it comes nearest at 1.32 eV, where ε is −16 + 20i nearly perpendicular to the ab plane and 5.8 + 16i at 6° from a."]}, "run_times": {"this_property": ["r²SCAN single point with independent-particle optics (6 atoms, 405 k-points, 130 bands, k·p interpolation between the k-points): 2.0 min on 4 vCPUs (AMD EPYC)."]}}